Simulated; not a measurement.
{"formula": "BaB2O3(OH)2", "space_group": "P2/c", "property": "spin–orbit splittings at the band edges", "method": {"name": "r²SCAN with spin–orbit coupling", "program": "dft", "known_error": "In our tests on 11 semiconductors with no atom heavier than tellurium, r²SCAN's split-off energies were typically 5% under the measured ones (in Carrier and Wei, arXiv:cond-mat/0403409), while its gaps are usually too narrow, and its spin splittings have had only one test against measurement (Sakano et al., arXiv:1205.3005)."}, "notes": ["The bands, and so the gap, were made self-consistent with spin–orbit coupling, with no atom moved.", "The crystal has an inversion, which with time reversal keeps every level twofold, so no band's spins are split.", "The remaining notes are on the crystal's structure and ground state.", "The gap in r²SCAN is typically 20 to 30% too narrow, by our tests."], "values": {"r²SCAN_gap_without_the_coupling_eV": 5.55, "r²SCAN_gap_with_the_coupling_eV": 5.55, "valence_top_at": "Γ", "conduction_bottom_at": "Γ", "valence_spin_splitting_meV": 0, "valence_spin_splitting_coefficient_α_eV_Å": 0, "conduction_spin_splitting_meV": 0, "conduction_spin_splitting_coefficient_α_eV_Å": 0}, "structure": {"cell": {"a": 6.975, "b": 7.158, "c": 11.878, "beta": 91.01}, "sites": [["Ba", "2e", 0, 0.1262, 0.25], ["Ba", "4g", 0.318, 0.2753, 0.553], ["H", "4g", 0.1179, 0.3822, 0.0915], ["H", "4g", 0.3615, 0.0548, 0.8802], ["H", "4g", 0.3544, 0.1143, 0.1058], ["B", "2e", 0, 0.6388, 0.25], ["B", "2f", 0.5, 0.1891, 0.25], ["B", "4g", 0.1758, 0.2627, 0.9338], ["B", "4g", 0.3367, 0.4982, 0.3019], ["O", "2f", 0.5, 0.5928, 0.25], ["O", "4g", 0.0352, 0.2337, 0.8456], ["O", "4g", 0.0737, 0.2807, 0.0431], ["O", "4g", 0.1661, 0.4822, 0.7273], ["O", "4g", 0.2922, 0.084, 0.948], ["O", "4g", 0.3013, 0.42, 0.9151], ["O", "4g", 0.3829, 0.0564, 0.178], ["O", "4g", 0.3784, 0.2985, 0.3222]], "relaxed_in": "r²SCAN", "starting_structure": "a measured one from the Crystallography Open Database"}, "ground_state": {"method": "r²SCAN", "program": "dft", "energy_above_hull_meV_per_atom": 0, "magnetic_order": "none"}, "notes_on_the_results": {"notes": ["Without the coupling, neither edge is a threefold level that lies clear of the other bands, so no split-off energy is given."]}, "run_times": {"this_property": ["r²SCAN+SOC single point with band energies (60 atoms, 18 k-points, with a search for the band edges over many further k-points): 42 s on 16 vCPUs (AMD EPYC)."]}}